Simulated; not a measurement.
{"formula": "MnRhAl2", "space_group": "P4/mmm", "property": "relaxed structure and formation energy", "method": {"name": "r²SCAN", "program": "dft", "known_error": "On magnetic metals in our tests, it missed measured formation enthalpies by 0.08 eV per atom and volumes by 2% on average. Its competing phases and elements may have used any of our builds. Put on one zero, their energies agreed within 0.13 meV per atom in nine of ten, but about one magnetic run in fifty ended in another state."}, "notes": ["A learned potential took the relaxation's first steps, and DFT finished it. No distortion of lower symmetry was looked for, except any that an order of spins or orbitals brings, so the crystal may be unstable against one.", "The hull is built from a list of measured and predicted phases of these elements, in the same method. Most of those were relaxed by a learned potential and then loosely by DFT, which in a few left the potential's cell as it was.", "In our tests the cohesive energies of 22 transition metals missed by 0.4 eV per atom on average, and a compound carries its elements' errors in proportion.", "The states at the Fermi level are averaged over about 0.1 eV.", "The formation energy is relative to antiferromagnetic δ-Mn (lower in r²SCAN than its usual form), fcc Rh and fcc Al.", "Our list of phases has no other structure of this formula, so none was compared.", "r²SCAN can give a metal moments that are too large, or that the real one lacks, and can choose the wrong order."], "structure": {"cell": {"a": 4.045, "c": 3.309}, "sites": [["Mn", "1a", 0, 0, 0], ["Rh", "1c", 0.5, 0.5, 0], ["Al", "2e", 0, 0.5, 0.5]], "relaxed_in": "r²SCAN", "before_relaxation": {"source": "a calculated one from the Alexandria database", "space_group": "P4/mmm", "cell": {"a": 4.231, "c": 2.941}, "sites": [["Mn", "1a", 0, 0, 0], ["Rh", "1c", 0.5, 0.5, 0], ["Al", "2e", 0, 0.5, 0.5]]}}, "values": {"formation_energy_eV_per_atom": -0.678, "energy_above_hull_meV_per_atom": 68, "cohesive_energy_eV_per_atom": 4.64, "band_gap_eV": 0.0, "states_at_fermi_level_per_eV_per_atom": 0.36, "unenhanced_sommerfeld_coefficient_mJ_per_K2_per_mol_of_atoms": 0.85, "density_g_per_cm3": 6.5, "volume_Å3_per_atom": 13.54, "magnetic_order": "antiferromagnetic", "kind_of_order_is_decided_in_this_method": true, "net_moment_μB_per_formula_unit": 0.0, "dimensions_of_bonding": 3, "is_polar": false, "nearest_neighbours_Å": {"Mn–Al": 2.61, "Rh–Al": 2.61}, "neighbours": {"Mn": "8 Al at 2.61 Å and 4 Rh at 2.86 Å [cuboctahedron]", "Rh": "8 Al at 2.61 Å and 4 Mn at 2.86 Å [cuboctahedron]", "Al": "4 Mn at 2.61 Å, 4 Rh at 2.61 Å and 4 Al at 2.86 Å [cuboctahedron]"}, "shortest_distances_of_other_pairs_Å": {"Mn–Mn": 3.31, "Rh–Rh": 3.31}, "lowest_mixture_of_other_formulas": [{"formula": "MnAl", "space_group": "P4/mmm", "share_of_atoms": 0.5, "formation_energy_eV_per_atom": -0.324, "structure_is_from": "the Materials Project"}, {"formula": "RhAl", "space_group": "Pm-3m", "share_of_atoms": 0.5, "formation_energy_eV_per_atom": -1.167, "structure_is_from": "the Materials Project"}], "energy_above_that_mixture_meV_per_atom": 68}, "run_times": {"relaxation_and_ground_state": ["The learned potential PET-OMat, first guess at the structure, which DFT may not use (4 atoms): 7 s on 4 vCPUs (Intel Xeon).", "r²SCAN single point, 20 runs: from 8 s (4 atoms, 160 k-points, spin-polarised) to 26 s (16 atoms, 200 k-points, spin-polarised, light settings) on 4 vCPUs, summing to 4.7 min.", "r²SCAN single point, 3 runs (spin-polarised): from 6 s (16 atoms, 256 k-points, light settings) to 15 s (16 atoms, 224 k-points, light settings) on 16 vCPUs, summing to 28 s.", "r²SCAN relaxation, 2 runs (4 atoms, spin-polarised): 16 s (686 k-points, 5 steps) and 22 s (700 k-points, 12 steps) on 4 vCPUs (Intel Xeon).", "r²SCAN relaxation, 3 runs (spin-polarised): from 6 s (8 atoms, 378 k-points, 5 steps) to 8 s (8 atoms, 360 k-points, 6 steps) on 16 vCPUs (AMD EPYC), summing to 21 s.", "r²SCAN single point with band energies (8 atoms, 792 k-points, bands at 338 k-points, spin-polarised): 8 s on 16 vCPUs (AMD EPYC).", "Together these used 37 vCPU-minutes."]}}